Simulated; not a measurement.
{"formula": "MnTiSb2O8", "space_group": "Cmmm", "property": "band gap and magnetic moments under pressure", "method": {"name": "r²SCAN+U (U = 1.7 eV on Mn and 1.4 eV on Ti), from cells of slightly less and more volume with the shape and atoms relaxed, at 0 K", "program": "dft", "known_error": "In our tests of r²SCAN on nine mostly stiff crystals without moments, the gap's dE/d ln V was on average 1.0 eV from the measured one and its dE/dP 7 meV per GPa, though a soft crystal's error per GPa can be many times that, and those tests say nothing of a magnet's slopes."}, "notes": ["The slopes leave out spin–orbit coupling, which can change them.", "The remaining notes are on the crystal's structure and ground state.", "In our tests on oxides of divalent Mn or Ni, the gap in r²SCAN with a U was mostly too narrow, by up to 1.8 eV.", "r²SCAN+U can choose the wrong magnetic order, or give one to a crystal that really has none."], "caution": "Some of these results are doubtful; see the notes after them.", "structure": {"cell": {"a": 6.527, "b": 6.781, "c": 6.213}, "sites": [["Mn", "2a", 0, 0, 0], ["Ti", "2d", 0, 0, 0.5], ["Sb", "4l", 0, 0.5, 0.2507], ["O", "4i", 0, 0.3141, 0], ["O", "4j", 0, 0.3044, 0.5], ["O", "8o", 0.2008, 0, 0.2716]], "relaxed_in": "r²SCAN+U (U = 1.7 eV on Mn and 1.4 eV on Ti)", "starting_structure": "a calculated one from the Alexandria database"}, "values": {"gap_slope_with_pressure_meV_per_GPa": 3.2, "gap_slope_with_log_volume_eV": -0.59, "least_direct_gap_slope_with_log_volume_eV": -0.3, "log_moment_slope_with_log_volume": 0.1, "hydrostatic_bulk_modulus_GPa": 184}, "ground_state": {"method": "r²SCAN+U", "program": "dft", "energy_above_hull_meV_per_atom": 23, "band_gap_eV": 0.86, "band_gap_with_spin_orbit_eV": 0.86, "magnetic_order": "antiferromagnetic"}, "notes_on_the_results": {"notes": ["With 2% less and more volume (steps of 0.02 in ln V), and the shape and atoms relaxed, in the same magnetic order, the pressure changes by +3.89 and −3.48 GPa, which is a bulk modulus of 184 GPa. Each 1% of volume changes a by 0.30%, b by 0.52% and c by 0.18%.", "The r²SCAN+U gap changes by +12 meV when squeezed and by −12 meV when stretched, so dE/d ln V is −0.59 eV and dE/dP is 3.2 meV per GPa.", "The least direct gap changes by +6 meV when squeezed and by −6 meV when stretched, so its dE/d ln V is −0.30 eV and its dE/dP is 1.6 meV per GPa.", "The integral of the spin density's size, which is 0.41 μB per atom, changes by −0.20% when squeezed and by +0.18% when stretched, so d ln m/d ln V is 0.10.", "A slope of under 1 eV in the volume is within the method's error, so even its sign is unsure."]}, "run_times": {"this_property": ["r²SCAN+U relaxation in a fixed cell, 7 runs (24 atoms, 128 k-points, spin-polarised): from 35 s (2 steps) to 67 s (5 steps) on 16 vCPUs (AMD EPYC), summing to 6.0 min.", "r²SCAN+U single point with band energies, 3 runs (24 atoms, 128 k-points, bands at 52 k-points, spin-polarised): 25 to 33 s each on 16 vCPUs (AMD EPYC), summing to 88 s.", "Together these used 2.0 vCPU-hours."]}}